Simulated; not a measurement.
{"formula": "W2Te3Se", "space_group": "Pm", "property": "band gap", "method": {"name": "HSE06, without phonons or spin–orbit coupling, but for the values that name the coupling", "program": "dft", "known_error": "In our tests HSE06 closed several narrow gaps, of up to 0.3 eV, and an optical one of 0.75 eV. A zero can also be false where the real crystal has a lower symmetry."}, "notes": ["The calculation keeps the crystal's symmetry, so it could miss a gap that needs orbitals or charges to order, or atoms to pair."], "caution": "The crystal's structure or ground state is in some doubt; see the notes after the results.", "structure": {"cell": {"a": 6.258, "b": 3.432, "c": 7.124, "beta": 90.87}, "sites": [["W", "1a", 0, 0, 0], ["W", "1b", 0.3561, 0.5, 0.0277], ["Te", "1a", 0.2632, 0, 0.3058], ["Te", "1a", 0.6021, 0, 0.8011], ["Te", "1b", 0.752, 0.5, 0.2226], ["Se", "1b", 0.0899, 0.5, 0.7552]], "relaxed_in": "r²SCAN+rVV10", "starting_structure": "a calculated one from the Open Quantum Materials Database"}, "values": {"band_gap_eV": 0.0, "band_gap_with_spin_orbit_eV": 0.0}, "ground_state": {"method": "r²SCAN+rVV10", "program": "dft", "energy_above_hull_meV_per_atom": 17, "band_gap_eV": 0.0, "band_gap_with_spin_orbit_eV": 0.0, "magnetic_order": "none"}, "notes_on_the_results": {"notes": ["The valence and conduction bands overlap, by at least 0.20 eV.", "When HSE06 is made self-consistent with spin–orbit coupling, any gap is still under 0.05 eV.", "The remaining notes are on the crystal's structure and ground state.", "Learned potentials relaxed some other structures of this formula and put them higher, and DFT didn't calculate them, so one may still be lower."]}, "run_times": {"this_property": ["HSE06 single point with band energies (6 atoms, 96 k-points, bands at 5 k-points): 42 s on 16 vCPUs (AMD EPYC).", "HSE06 single point (6 atoms, 96 k-points): 48 s on 16 vCPUs (AMD EPYC).", "HSE06+SOC single point with band energies (6 atoms, 96 k-points, bands at 4 k-points): 5.9 min on 16 vCPUs (AMD EPYC).", "Together these used 2.0 vCPU-hours."]}}